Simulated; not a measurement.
{"formula": "TaN", "space_group": "P-62m", "property": "plasma frequency and Fermi velocity", "method": {"name": "r²SCAN", "program": "The DFT code and BoltzTraP2 26.3.1", "known_error": "In our tests on 28 metals, its plasma frequencies missed the measured ones by 13% in the median and were mostly too high, most of all in the magnets Fe and FeSn, at 1.7 and 2.6 times the measured."}, "notes": ["BoltzTraP2 interpolated the bands from 252 irreducible k-points. The sums over the Fermi surface are at 300 K, without spin–orbit coupling. The plasma frequency is Drude's, unscreened. All electrons are taken to have one mean free path λ, which isn't calculated. Correlations that make electrons heavier are left out."], "values": {"plasma_frequency_eV": 3.24, "rms_fermi_velocity_1e5_m_per_s": 7.46, "resistivity_times_mean_free_path_1e-16_ohm_m2": 36.3, "lowest_plasma_frequency_eV": 3.2, "highest_plasma_frequency_eV": 3.26, "resistivity_times_mean_free_path_along_best_axis_1e-16_ohm_m2": 34.8, "resistivity_times_mean_free_path_along_worst_axis_1e-16_ohm_m2": 39.5}, "structure": {"cell": {"a": 5.2, "c": 2.91}, "sites": [["Ta", "1a", 0, 0, 0], ["Ta", "2d", "1/3", "2/3", 0.5], ["N", "3f", 0.3925, 0, 0]], "relaxed_in": "r²SCAN", "starting_structure": "a measured one from the Crystallography Open Database"}, "ground_state": {"method": "r²SCAN", "program": "dft", "energy_above_hull_meV_per_atom": 0, "magnetic_order": "none"}, "notes_on_the_results": {"notes": ["The plasma frequency is 3.26 eV in the ab plane and 3.20 along c, with a root mean square of 3.24.", "The resistivity times λ is 34.8 × 10⁻¹⁶ Ω m² in the ab plane and 39.5 along c, with a harmonic mean of 36.3."]}, "run_times": {"this_property": ["r²SCAN single point with band energies, 3 runs (6 atoms, 896 k-points): from 8 s (bands at 108 k-points) to 28 s (bands at 320 k-points) on 4 vCPUs (AMD EPYC), summing to 47 s.", "BoltzTraP2, band interpolation and Boltzmann transport, 2 runs (6 atoms, 2 bands): 7 s (108 irreducible k-points) and 7 s (252 irreducible k-points) on 4 vCPUs (AMD EPYC).", "Together these used 4.1 vCPU-minutes."]}}